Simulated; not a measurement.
{"material": "amorphous Si₀.₈Al₀.₂O₁.₆₃N₀.₁₈ on 4H-SiC", "family": "amorphous insulators on GaN and silicon carbide", "design": {"channel": "4H-SiC", "host": "Si", "guest": "Al", "share": 0.2, "nitrogen": 0.1}, "what": "one periodic stack of amorphous Si₀.₈Al₀.₂O₁.₆₃N₀.₁₈ and 4H-SiC(0001), with two interfaces", "formula": "Al8C120H24N8O76Si152", "method": "Quenched from the melt with the learned potential PET-MAD, and partly relaxed in r²SCAN with the channel's inner planes held. The barriers use this stack's line-up, HSE06 edges for the channel, and dielectric-dependent PBE0 edges for the vibrating glass. The channel is two mirrored halves, whose backs are capped with hydrogen and face each other across a gap.", "check_against_measurements": {"summary": "Barriers for holes were compared with 18 photoemission values from three groups, mostly of simple oxides on GaN. A change of insulator within one group's values was 0.63 eV off, against 1.03 eV for predicting no change, but among the metal oxides alone it was hardly better than predicting no change. Barriers for electrons failed the same check (1.6 eV off, no better than no change), and oxynitrides, the interface's own dipole and the other properties are unchecked.", "properties": {"barrier for holes": {"bar": "missed, with an error in a change of 0.63 eV, where 0.5 was allowed and predicting no change gives 1.03", "least_change_taken_as_resolved": "0.65 eV"}}, "failed": {"barrier for electrons": "an error in a change of 1.63 eV, against a bar of 0.50 and 1.60 for predicting no change"}}, "known_limit": "Against 12 measured cases on GaN and SiC, ten of this method's conduction edges were within about 0.8 eV, as often high as low. MgO's was about 3 eV too low, and that of an oxide of Al and Ti 1.5 eV too high. So a change in the barrier for electrons between insulators was no better than predicting none.", "caveats": ["By our own rule, a cell is partly crystallised if its cations' strongest Bragg peak is over half a perfect crystal's. Glassy ones have 0.15 to 0.4 of it, and some lie between.", "The hybrid's gaps of these glasses can miss those of real films by about 2 eV either way. Silica's is 9.9 eV against a measured 8.9 (Afanas'ev and Stesmans, 2000), and MgO's barriers on GaN are 2.3 eV for holes and 0.1 for electrons, against a measured 1.2 and 2.8 (Supardan and colleagues, 2019)."], "against_photoemission": "This very pair wasn't compared. In the check's SiO₂ on 4H-SiC, the insulator's conduction edge over the channel's valence edge is 0.13 eV above one group's measured value, and the barrier for holes is 0.88 eV above one group's measured value. Nitrogen moves the valence edge, and this design may miss by another amount.", "quench_ps": 13.8, "partly_crystallised": false, "strongest_bragg_peak_of_the_cations": 0.235, "barriers_ev": {"electrons": 1.543, "holes": 3.545}, "r2scan_gap_at_one_k_point_ev": 2.498, "largest_force_left_ev_angstrom": 0.117, "structure_from_learned_potential": {"lattice_angstrom": [[9.228, 5.328, 0.0], [-9.228, 5.328, 0.0], [0.0, 0.0, 46.197]], "sites_fractional": [["Si", 0.0019, 0.5031, 0.5912], ["Si", 0.1644, 0.8425, 0.5952], ["Si", 0.0031, 0.0047, 0.5927], ["Si", 0.1661, 0.3374, 0.592], ["Si", 0.3339, 0.6684, 0.5918], ["Si", 0.3309, 0.1702, 0.5938], ["Si", 0.5029, 0.5081, 0.5933], ["Si", 0.6771, 0.8395, 0.5933], ["Si", 0.4922, 0.995, 0.5922], ["Si", 0.668, 0.3304, 0.5947], ["Si", 0.8352, 0.6627, 0.5944], ["Si", 0.8313, 0.1695, 0.5928], ["C", 0.1683, 0.6753, 0.5798], ["C", 0.3305, 0.0033, 0.5795], ["C", 0.1679, 0.1716, 0.5791], ["C", 0.3346, 0.5023, 0.5787], ["C", 0.5041, 0.8336, 0.5802], ["C", 0.502, 0.3368, 0.5819], ["C", 0.6721, 0.6701, 0.58], ["C", 0.8377, 0.0065, 0.5794], ["C", 0.6616, 0.1636, 0.5796], ["C", 0.832, 0.4974, 0.5797], ["C", 0.9971, 0.8332, 0.5801], ["C", 0.9986, 0.3346, 0.5785], ["Si", 0.1669, 0.669, 0.5388], ["Si", 0.3322, 0.0003, 0.5388], ["Si", 0.1669, 0.1676, 0.5385], ["Si", 0.3336, 0.5002, 0.5383], ["Si", 0.501, 0.8332, 0.5388], ["Si", 0.5003, 0.3337, 0.5396], ["Si", 0.6681, 0.6675, 0.5389], ["Si", 0.8343, 0.0013, 0.5387], ["Si", 0.6655, 0.1662, 0.5388], ["Si", 0.8327, 0.4993, 0.5388], ["Si", 0.9993, 0.8327, 0.5391], ["Si", 0.9996, 0.3331, 0.5382], ["C", 0.1667, 0.5, 0.5252], ["C", 0.3333, 0.8333, 0.5252], ["C", 0.1667, 1.0, 0.5252], ["C", 0.3333, 0.3333, 0.5252], ["C", 0.5, 0.6667, 0.5252], ["C", 0.5, 0.1667, 0.5252], ["C", 0.6667, 0.5, 0.5252], ["C", 0.8333, 0.8333, 0.5252], ["C", 0.6667, 1.0, 0.5252], ["C", 0.8333, 0.3333, 0.5252], ["C", 0.0, 0.6667, 0.5252], ["C", 0.0, 0.1667, 0.5252], ["Si", 0.1667, 0.5, 0.4842], ["Si", 0.3333, 0.8333, 0.4842], ["Si", 0.1667, 1.0, 0.4842], ["Si", 0.3333, 0.3333, 0.4842], ["Si", 0.5, 0.6667, 0.4842], ["Si", 0.5, 0.1667, 0.4842], ["Si", 0.6667, 0.5, 0.4842], ["Si", 0.8333, 0.8333, 0.4842], ["Si", 0.6667, 1.0, 0.4842], ["Si", 0.8333, 0.3333, 0.4842], ["Si", 0.0, 0.6667, 0.4842], ["Si", 0.0, 0.1667, 0.4842], ["C", 0.1667, 0.6667, 0.4705], ["C", 0.3333, 0.0, 0.4705], ["C", 0.1667, 0.1667, 0.4705], ["C", 0.3333, 0.5, 0.4705], ["C", 0.5, 0.8333, 0.4705], ["C", 0.5, 0.3333, 0.4705], ["C", 0.6667, 0.6667, 0.4705], ["C", 0.8333, 0.0, 0.4705], ["C", 0.6667, 0.1667, 0.4705], ["C", 0.8333, 0.5, 0.4705], ["C", 0.0, 0.8333, 0.4705], ["C", 0.0, 0.3333, 0.4705], ["Si", 0.1667, 0.6667, 0.4297], ["Si", 0.3333, 0.0, 0.4297], ["Si", 0.1667, 0.1667, 0.4297], ["Si", 0.3333, 0.5, 0.4297], ["Si", 0.5, 0.8333, 0.4297], ["Si", 0.5, 0.3333, 0.4297], ["Si", 0.6667, 0.6667, 0.4297], ["Si", 0.8333, 0.0, 0.4297], ["Si", 0.6667, 0.1667, 0.4297], ["Si", 0.8333, 0.5, 0.4297], ["Si", 0.0, 0.8333, 0.4297], ["Si", 0.0, 0.3333, 0.4297], ["C", 1.0, 0.5, 0.4162], ["C", 0.1667, 0.8333, 0.4162], ["C", 0.0, 0.0, 0.4162], ["C", 0.1667, 0.3333, 0.4162], ["C", 0.3333, 0.6667, 0.4162], ["C", 0.3333, 0.1667, 0.4162], ["C", 0.5, 0.5, 0.4162], ["C", 0.6667, 0.8333, 0.4162], ["C", 0.5, 1.0, 0.4162], ["C", 0.6667, 0.3333, 0.4162], ["C", 0.8333, 0.6667, 0.4162], ["C", 0.8333, 0.1667, 0.4162], ["Si", 1.0, 0.5, 0.3752], ["Si", 0.1667, 0.8333, 0.3752], ["Si", 0.0, 0.0, 0.3752], ["Si", 0.1667, 0.3333, 0.3752], ["Si", 0.3333, 0.6667, 0.3752], ["Si", 0.3333, 0.1667, 0.3752], ["Si", 0.5, 0.5, 0.3752], ["Si", 0.6667, 0.8333, 0.3752], ["Si", 0.5, 1.0, 0.3752], ["Si", 0.6667, 0.3333, 0.3752], ["Si", 0.8333, 0.6667, 0.3752], ["Si", 0.8333, 0.1667, 0.3752], ["C", 0.1667, 0.6667, 0.3615], ["C", 0.3333, 0.0, 0.3615], ["C", 0.1667, 0.1667, 0.3615], ["C", 0.3333, 0.5, 0.3615], ["C", 0.5, 0.8333, 0.3615], ["C", 0.5, 0.3333, 0.3615], ["C", 0.6667, 0.6667, 0.3615], ["C", 0.8333, 0.0, 0.3615], ["C", 0.6667, 0.1667, 0.3615], ["C", 0.8333, 0.5, 0.3615], ["C", 0.0, 0.8333, 0.3615], ["C", 0.0, 0.3333, 0.3615], ["H", 0.1667, 0.6667, 0.3384], ["H", 0.3333, 0.0, 0.3384], ["H", 0.1667, 0.1667, 0.3384], ["H", 0.3333, 0.5, 0.3384], ["H", 0.5, 0.8333, 0.3384], ["H", 0.5, 0.3333, 0.3384], ["H", 0.6667, 0.6667, 0.3384], ["H", 0.8333, 0.0, 0.3384], ["H", 0.6667, 0.1667, 0.3384], ["H", 0.8333, 0.5, 0.3384], ["H", 0.0, 0.8333, 0.3384], ["H", 0.0, 0.3333, 0.3384], ["Si", 0.9982, 0.5051, 0.997], ["Si", 0.1659, 0.8349, 0.999], ["Si", 0.9987, 0.9989, 0.9987], ["Si", 0.1669, 0.3329, 0.999], ["Si", 0.3341, 0.6684, 0.0], ["Si", 0.3329, 0.1675, 0.0014], ["Si", 0.5003, 0.5054, 0.0007], ["Si", 0.6679, 0.84, 0.0007], ["Si", 0.4978, 0.0019, 0.0019], ["Si", 0.6638, 0.3339, 0.9999], ["Si", 0.8337, 0.6741, 0.9995], ["Si", 0.8286, 0.165, 0.9993], ["C", 0.1664, 0.6672, 0.0125], ["C", 0.3308, 0.9998, 0.0143], ["C", 0.1649, 0.1662, 0.013], ["C", 0.3316, 0.5005, 0.0137], ["C", 0.4994, 0.8353, 0.0143], ["C", 0.4995, 0.3376, 0.0138], ["C", 0.6677, 0.672, 0.0136], ["C", 0.8346, 0.0031, 0.0137], ["C", 0.6666, 0.1697, 0.0146], ["C", 0.8312, 0.5031, 0.012], ["C", 0.0003, 0.8351, 0.0139], ["C", 0.9979, 0.3354, 0.0108], ["Si", 0.1665, 0.6665, 0.0538], ["Si", 0.3324, 0.9994, 0.0548], ["Si", 0.166, 0.1663, 0.0542], ["Si", 0.3327, 0.4998, 0.0545], ["Si", 0.4998, 0.8336, 0.0549], ["Si", 0.5001, 0.3343, 0.0546], ["Si", 0.6674, 0.668, 0.0546], ["Si", 0.8335, 0.0004, 0.0544], ["Si", 0.6671, 0.1674, 0.0548], ["Si", 0.8332, 0.5006, 0.0538], ["Si", 0.0001, 0.8337, 0.0543], ["Si", 0.9995, 0.334, 0.0534], ["C", 0.1667, 0.5, 0.068], ["C", 0.3333, 0.8333, 0.068], ["C", 0.1667, 1.0, 0.068], ["C", 0.3333, 0.3333, 0.068], ["C", 0.5, 0.6667, 0.068], ["C", 0.5, 0.1667, 0.068], ["C", 0.6667, 0.5, 0.068], ["C", 0.8333, 0.8333, 0.068], ["C", 0.6667, 1.0, 0.068], ["C", 0.8333, 0.3333, 0.068], ["C", 0.0, 0.6667, 0.068], ["C", 0.0, 0.1667, 0.068], ["Si", 0.1667, 0.5, 0.109], ["Si", 0.3333, 0.8333, 0.109], ["Si", 0.1667, 1.0, 0.109], ["Si", 0.3333, 0.3333, 0.109], ["Si", 0.5, 0.6667, 0.109], ["Si", 0.5, 0.1667, 0.109], ["Si", 0.6667, 0.5, 0.109], ["Si", 0.8333, 0.8333, 0.109], ["Si", 0.6667, 1.0, 0.109], ["Si", 0.8333, 0.3333, 0.109], ["Si", 0.0, 0.6667, 0.109], ["Si", 0.0, 0.1667, 0.109], ["C", 0.1667, 0.6667, 0.1227], ["C", 0.3333, 0.0, 0.1227], ["C", 0.1667, 0.1667, 0.1227], ["C", 0.3333, 0.5, 0.1227], ["C", 0.5, 0.8333, 0.1227], ["C", 0.5, 0.3333, 0.1227], ["C", 0.6667, 0.6667, 0.1227], ["C", 0.8333, 0.0, 0.1227], ["C", 0.6667, 0.1667, 0.1227], ["C", 0.8333, 0.5, 0.1227], ["C", 0.0, 0.8333, 0.1227], ["C", 0.0, 0.3333, 0.1227], ["Si", 0.1667, 0.6667, 0.1635], ["Si", 0.3333, 0.0, 0.1635], ["Si", 0.1667, 0.1667, 0.1635], ["Si", 0.3333, 0.5, 0.1635], ["Si", 0.5, 0.8333, 0.1635], ["Si", 0.5, 0.3333, 0.1635], ["Si", 0.6667, 0.6667, 0.1635], ["Si", 0.8333, 0.0, 0.1635], ["Si", 0.6667, 0.1667, 0.1635], ["Si", 0.8333, 0.5, 0.1635], ["Si", 0.0, 0.8333, 0.1635], ["Si", 0.0, 0.3333, 0.1635], ["C", 1.0, 0.5, 0.177], ["C", 0.1667, 0.8333, 0.177], ["C", 0.0, 0.0, 0.177], ["C", 0.1667, 0.3333, 0.177], ["C", 0.3333, 0.6667, 0.177], ["C", 0.3333, 0.1667, 0.177], ["C", 0.5, 0.5, 0.177], ["C", 0.6667, 0.8333, 0.177], ["C", 0.5, 1.0, 0.177], ["C", 0.6667, 0.3333, 0.177], ["C", 0.8333, 0.6667, 0.177], ["C", 0.8333, 0.1667, 0.177], ["Si", 1.0, 0.5, 0.218], ["Si", 0.1667, 0.8333, 0.218], ["Si", 0.0, 0.0, 0.218], ["Si", 0.1667, 0.3333, 0.218], ["Si", 0.3333, 0.6667, 0.218], ["Si", 0.3333, 0.1667, 0.218], ["Si", 0.5, 0.5, 0.218], ["Si", 0.6667, 0.8333, 0.218], ["Si", 0.5, 1.0, 0.218], ["Si", 0.6667, 0.3333, 0.218], ["Si", 0.8333, 0.6667, 0.218], ["Si", 0.8333, 0.1667, 0.218], ["C", 0.1667, 0.6667, 0.2317], ["C", 0.3333, 0.0, 0.2317], ["C", 0.1667, 0.1667, 0.2317], ["C", 0.3333, 0.5, 0.2317], ["C", 0.5, 0.8333, 0.2317], ["C", 0.5, 0.3333, 0.2317], ["C", 0.6667, 0.6667, 0.2317], ["C", 0.8333, 0.0, 0.2317], ["C", 0.6667, 0.1667, 0.2317], ["C", 0.8333, 0.5, 0.2317], ["C", 0.0, 0.8333, 0.2317], ["C", 0.0, 0.3333, 0.2317], ["H", 0.1667, 0.6667, 0.2548], ["H", 0.3333, 0.0, 0.2548], ["H", 0.1667, 0.1667, 0.2548], ["H", 0.3333, 0.5, 0.2548], ["H", 0.5, 0.8333, 0.2548], ["H", 0.5, 0.3333, 0.2548], ["H", 0.6667, 0.6667, 0.2548], ["H", 0.8333, 0.0, 0.2548], ["H", 0.6667, 0.1667, 0.2548], ["H", 0.8333, 0.5, 0.2548], ["H", 0.0, 0.8333, 0.2548], ["H", 0.0, 0.3333, 0.2548], ["O", 0.3142, 0.244, 0.7759], ["N", 0.6544, 0.8431, 0.962], ["O", 0.5928, 0.7319, 0.6727], ["O", 0.8495, 0.3218, 0.6765], ["Si", 0.4188, 0.5253, 0.8996], ["O", 0.3868, 0.7873, 0.8401], ["Si", 0.7416, 0.2318, 0.6512], ["Si", 0.8213, 0.6318, 0.6647], ["O", 0.2866, 0.7416, 0.7579], ["O", 0.5882, 0.7307, 0.8291], ["O", 0.3415, 0.8686, 0.8934], ["O", 0.7123, 0.8584, 0.6277], ["O", 0.9574, 0.7481, 0.9149], ["O", 0.3062, 0.5647, 0.7165], ["Si", 0.7263, 0.1969, 0.8561], ["O", 0.0027, 0.2304, 0.9183], ["Si", 0.1673, 0.0243, 0.6462], ["Si", 0.875, 0.9688, 0.7543], ["O", 0.3706, 0.4517, 0.6734], ["O", 0.1589, 0.8728, 0.6307], ["O", 0.3482, 0.1837, 0.8673], ["O", 0.6049, 0.1043, 0.6689], ["O", 0.8232, 0.1402, 0.8684], ["Si", 0.381, 0.2376, 0.9009], ["Si", 0.9738, 0.7646, 0.8785], ["O", 0.0617, 0.1471, 0.8636], ["O", 0.3017, 0.9559, 0.8382], ["Si", 0.7641, 0.7747, 0.8304], ["Al", 0.9777, 0.6554, 0.7262], ["Si", 0.1423, 0.4216, 0.7981], ["O", 0.7752, 0.0313, 0.7707], ["O", 0.0587, 0.5372, 0.7276], ["O", 0.8588, 0.7962, 0.6713], ["Si", 0.4441, 0.981, 0.6606], ["O", 0.1122, 0.0588, 0.6775], ["O", 0.6381, 0.3105, 0.9645], ["Si", 0.6908, 0.1095, 0.7843], ["O", 0.2642, 0.4569, 0.9151], ["O", 0.314, 0.6485, 0.6271], ["Al", 0.9937, 0.4714, 0.6899], ["Si", 0.2202, 0.5758, 0.7441], ["O", 0.6175, 0.0034, 0.9159], ["N", 0.1538, 0.0768, 0.8199], ["O", 0.7586, 0.2746, 0.7729], ["O", 0.1527, 0.8253, 0.964], ["O", 0.777, 0.7925, 0.7491], ["O", 0.3474, 0.3508, 0.7251], ["O", 0.9916, 0.5266, 0.9621], ["Al", 0.9301, 0.1009, 0.8916], ["N", 0.2396, 0.4526, 0.7663], ["O", 0.5248, 0.672, 0.9173], ["O", 0.7694, 0.703, 0.7997], ["O", 0.4561, 0.9612, 0.6268], ["Si", 0.418, 0.6499, 0.8379], ["O", 0.3604, 0.6713, 0.9645], ["Al", 0.0008, 0.6824, 0.9476], ["O", 0.7638, 0.3579, 0.8598], ["Si", 0.1895, 0.0774, 0.7844], ["Si", 0.2729, 0.4097, 0.702], ["N", 0.0426, 0.6599, 0.8641], ["O", 0.5149, 0.536, 0.6278], ["O", 0.4806, 0.4135, 0.8991], ["Si", 0.2212, 0.0474, 0.8506], ["O", 0.3541, 0.1642, 0.9664], ["O", 0.3722, 0.843, 0.6832], ["O", 0.2362, 0.2024, 0.9185], ["Si", 0.9998, 0.1032, 0.6918], ["O", 0.8153, 0.4849, 0.8112], ["O", 0.8182, 0.1743, 0.628], ["O", 0.8463, 0.0279, 0.6731], ["O", 0.5061, 0.9923, 0.7819], ["N", 0.8224, 0.7005, 0.8564], ["N", 0.4704, 0.1538, 0.9157], ["O", 0.9874, 0.9881, 0.9639], ["O", 0.1022, 0.2815, 0.6964], ["O", 0.1084, 0.9305, 0.8735], ["O", 0.3175, 0.0232, 0.6733], ["O", 0.0256, 0.0141, 0.6275], ["O", 0.6805, 0.3163, 0.6301], ["Si", 0.8628, 0.4538, 0.7812], ["O", 0.8468, 0.6944, 0.9633], ["Si", 0.2865, 0.9102, 0.7021], ["O", 0.8607, 0.9556, 0.8268], ["O", 0.6684, 0.1128, 0.8207], ["Si", 0.7271, 0.6393, 0.7675], ["Al", 0.4759, 0.9776, 0.8316], ["O", 0.1642, 0.3617, 0.6273], ["Si", 0.4935, 0.163, 0.9524], ["N", 0.8433, 0.5722, 0.7561], ["Al", 0.2346, 0.7878, 0.8627], ["Si", 0.5305, 0.5632, 0.6624], ["Si", 0.5064, 0.6765, 0.9518], ["Si", 0.1674, 0.5083, 0.6394], ["O", 0.8411, 0.6359, 0.6296], ["O", 0.0298, 0.4775, 0.7865], ["O", 0.8578, 0.9302, 0.9067], ["Si", 0.1623, 0.2983, 0.9297], ["O", 0.0217, 0.5051, 0.6263], ["O", 0.5545, 0.0758, 0.8659], ["O", 0.9313, 0.0449, 0.7235], ["O", 0.2467, 0.9637, 0.7765], ["O", 0.3086, 0.1583, 0.6291], ["O", 0.7987, 0.1346, 0.964], ["Si", 0.6504, 0.0003, 0.9504], ["Al", 0.8836, 0.8586, 0.9377], ["Si", 0.4873, 0.0168, 0.8999], ["O", 0.0288, 0.0176, 0.7703], ["O", 0.0418, 0.2555, 0.811], ["Si", 0.355, 0.9186, 0.7612], ["O", 0.5106, 0.5364, 0.9654], ["N", 0.5076, 0.0158, 0.9645], ["Si", 0.3713, 0.3988, 0.7589], ["O", 0.6528, 0.5226, 0.6729], ["O", 0.1762, 0.3272, 0.9642], ["O", 0.2748, 0.5311, 0.8197], ["O", 0.3947, 0.992, 0.7295], ["O", 0.1539, 0.5243, 0.6728], ["Al", 0.8603, 0.541, 0.8469], ["O", 0.4016, 0.5715, 0.8677], ["Si", 0.7541, 0.8614, 0.6616], ["O", 0.5467, 0.5204, 0.7646], ["O", 0.1269, 0.8206, 0.7151], ["O", 0.9191, 0.5954, 0.6879], ["Si", 0.0176, 0.1103, 0.8305]]}, "structure_after_r2scan": {"lattice_angstrom": [[9.228, 5.328, 0.0], [-9.228, 5.328, 0.0], [0.0, 0.0, 46.197]], "sites_fractional": [["Si", 0.0023, 0.5002, 0.5917], ["Si", 0.1647, 0.8396, 0.5949], ["Si", 0.0009, 0.0019, 0.5918], ["Si", 0.1666, 0.3347, 0.5918], ["Si", 0.334, 0.6658, 0.5922], ["Si", 0.3307, 0.1672, 0.5938], ["Si", 0.5032, 0.505, 0.5933], ["Si", 0.6758, 0.8363, 0.5935], ["Si", 0.4925, 0.9933, 0.5926], ["Si", 0.6687, 0.3271, 0.595], ["Si", 0.8358, 0.6602, 0.5943], ["Si", 0.8318, 0.1666, 0.5926], ["C", 0.1683, 0.6727, 0.58], ["C", 0.3311, 0.0012, 0.5795], ["C", 0.1678, 0.169, 0.5789], ["C", 0.3355, 0.5003, 0.5788], ["C", 0.5036, 0.8317, 0.5805], ["C", 0.5023, 0.3341, 0.5823], ["C", 0.6721, 0.6677, 0.5802], ["C", 0.8358, 0.003, 0.5792], ["C", 0.6619, 0.1612, 0.5797], ["C", 0.8326, 0.495, 0.58], ["C", 0.9972, 0.8308, 0.58], ["C", 0.999, 0.3323, 0.5786], ["Si", 0.1669, 0.6687, 0.5389], ["Si", 0.3324, 0.0, 0.5388], ["Si", 0.167, 0.1675, 0.5384], ["Si", 0.3338, 0.4999, 0.5384], ["Si", 0.5009, 0.8328, 0.5389], ["Si", 0.5004, 0.3331, 0.5396], ["Si", 0.6682, 0.6671, 0.539], ["Si", 0.8338, 0.0007, 0.5385], ["Si", 0.6654, 0.1657, 0.5388], ["Si", 0.8328, 0.4988, 0.5389], ["Si", 0.9992, 0.8321, 0.539], ["Si", 0.9995, 0.3327, 0.5383], ["C", 0.1667, 0.5, 0.5252], ["C", 0.3333, 0.8333, 0.5252], ["C", 0.1667, 1.0, 0.5252], ["C", 0.3333, 0.3333, 0.5252], ["C", 0.5, 0.6667, 0.5252], ["C", 0.5, 0.1667, 0.5252], ["C", 0.6667, 0.5, 0.5252], ["C", 0.8333, 0.8333, 0.5252], ["C", 0.6667, 1.0, 0.5252], ["C", 0.8333, 0.3333, 0.5252], ["C", 0.0, 0.6667, 0.5252], ["C", 0.0, 0.1667, 0.5252], ["Si", 0.1667, 0.5, 0.4842], ["Si", 0.3333, 0.8333, 0.4842], ["Si", 0.1667, 1.0, 0.4842], ["Si", 0.3333, 0.3333, 0.4842], ["Si", 0.5, 0.6667, 0.4842], ["Si", 0.5, 0.1667, 0.4842], ["Si", 0.6667, 0.5, 0.4842], ["Si", 0.8333, 0.8333, 0.4842], ["Si", 0.6667, 1.0, 0.4842], ["Si", 0.8333, 0.3333, 0.4842], ["Si", 0.0, 0.6667, 0.4842], ["Si", 0.0, 0.1667, 0.4842], ["C", 0.1667, 0.6667, 0.4705], ["C", 0.3333, 0.0, 0.4705], ["C", 0.1667, 0.1667, 0.4705], ["C", 0.3333, 0.5, 0.4705], ["C", 0.5, 0.8333, 0.4705], ["C", 0.5, 0.3333, 0.4705], ["C", 0.6667, 0.6667, 0.4705], ["C", 0.8333, 0.0, 0.4705], ["C", 0.6667, 0.1667, 0.4705], ["C", 0.8333, 0.5, 0.4705], ["C", 0.0, 0.8333, 0.4705], ["C", 0.0, 0.3333, 0.4705], ["Si", 0.1667, 0.6667, 0.4297], ["Si", 0.3333, 0.0, 0.4297], ["Si", 0.1667, 0.1667, 0.4297], ["Si", 0.3333, 0.5, 0.4297], ["Si", 0.5, 0.8333, 0.4297], ["Si", 0.5, 0.3333, 0.4297], ["Si", 0.6667, 0.6667, 0.4297], ["Si", 0.8333, 0.0, 0.4297], ["Si", 0.6667, 0.1667, 0.4297], ["Si", 0.8333, 0.5, 0.4297], ["Si", 0.0, 0.8333, 0.4297], ["Si", 0.0, 0.3333, 0.4297], ["C", 1.0, 0.5, 0.4162], ["C", 0.1667, 0.8333, 0.4162], ["C", 0.0, 0.0, 0.4162], ["C", 0.1667, 0.3333, 0.4162], ["C", 0.3333, 0.6667, 0.4162], ["C", 0.3333, 0.1667, 0.4162], ["C", 0.5, 0.5, 0.4162], ["C", 0.6667, 0.8333, 0.4162], ["C", 0.5, 1.0, 0.4162], ["C", 0.6667, 0.3333, 0.4162], ["C", 0.8333, 0.6667, 0.4162], ["C", 0.8333, 0.1667, 0.4162], ["Si", 1.0, 0.5, 0.3752], ["Si", 0.1667, 0.8333, 0.3752], ["Si", 0.0, 0.0, 0.3752], ["Si", 0.1667, 0.3333, 0.3752], ["Si", 0.3333, 0.6667, 0.3752], ["Si", 0.3333, 0.1667, 0.3752], ["Si", 0.5, 0.5, 0.3752], ["Si", 0.6667, 0.8333, 0.3752], ["Si", 0.5, 1.0, 0.3752], ["Si", 0.6667, 0.3333, 0.3752], ["Si", 0.8333, 0.6667, 0.3752], ["Si", 0.8333, 0.1667, 0.3752], ["C", 0.1667, 0.6667, 0.3615], ["C", 0.3333, 0.0, 0.3615], ["C", 0.1667, 0.1667, 0.3615], ["C", 0.3333, 0.5, 0.3615], ["C", 0.5, 0.8333, 0.3615], ["C", 0.5, 0.3333, 0.3615], ["C", 0.6667, 0.6667, 0.3615], ["C", 0.8333, 0.0, 0.3615], ["C", 0.6667, 0.1667, 0.3615], ["C", 0.8333, 0.5, 0.3615], ["C", 0.0, 0.8333, 0.3615], ["C", 0.0, 0.3333, 0.3615], ["H", 0.1667, 0.6667, 0.3384], ["H", 0.3333, 0.0, 0.3384], ["H", 0.1667, 0.1667, 0.3384], ["H", 0.3333, 0.5, 0.3384], ["H", 0.5, 0.8333, 0.3384], ["H", 0.5, 0.3333, 0.3384], ["H", 0.6667, 0.6667, 0.3384], ["H", 0.8333, 0.0, 0.3384], ["H", 0.6667, 0.1667, 0.3384], ["H", 0.8333, 0.5, 0.3384], ["H", 0.0, 0.8333, 0.3384], ["H", 0.0, 0.3333, 0.3384], ["Si", 0.9985, 0.5011, 0.9976], ["Si", 0.1651, 0.8315, 0.9993], ["Si", 0.9985, 0.9963, 0.999], ["Si", 0.1664, 0.3292, 0.999], ["Si", 0.3335, 0.6654, 0.0003], ["Si", 0.3333, 0.1649, 0.0012], ["Si", 0.4998, 0.5023, 0.0009], ["Si", 0.6672, 0.8365, 0.0011], ["Si", 0.4976, 0.999, 0.002], ["Si", 0.6636, 0.3311, 0.0], ["Si", 0.834, 0.6708, 0.9998], ["Si", 0.8284, 0.1622, 0.9996], ["C", 0.1665, 0.6647, 0.0128], ["C", 0.3304, 0.9973, 0.0143], ["C", 0.1653, 0.1637, 0.013], ["C", 0.3306, 0.4973, 0.0137], ["C", 0.499, 0.8327, 0.0145], ["C", 0.4995, 0.3354, 0.0137], ["C", 0.6678, 0.669, 0.0136], ["C", 0.8344, 0.0004, 0.0138], ["C", 0.6665, 0.1674, 0.0146], ["C", 0.8312, 0.5002, 0.0121], ["C", 0.0, 0.8327, 0.014], ["C", 0.9981, 0.3322, 0.011], ["Si", 0.1666, 0.6661, 0.0539], ["Si", 0.3322, 0.9988, 0.0547], ["Si", 0.1662, 0.1657, 0.0541], ["Si", 0.3323, 0.499, 0.0544], ["Si", 0.4997, 0.8333, 0.0549], ["Si", 0.4999, 0.334, 0.0545], ["Si", 0.6674, 0.6675, 0.0546], ["Si", 0.8335, 0.9999, 0.0545], ["Si", 0.6671, 0.1671, 0.0548], ["Si", 0.8329, 0.5, 0.0538], ["Si", 0.0001, 0.8333, 0.0544], ["Si", 0.9995, 0.3333, 0.0534], ["C", 0.1667, 0.5, 0.068], ["C", 0.3333, 0.8333, 0.068], ["C", 0.1667, 1.0, 0.068], ["C", 0.3333, 0.3333, 0.068], ["C", 0.5, 0.6667, 0.068], ["C", 0.5, 0.1667, 0.068], ["C", 0.6667, 0.5, 0.068], ["C", 0.8333, 0.8333, 0.068], ["C", 0.6667, 1.0, 0.068], ["C", 0.8333, 0.3333, 0.068], ["C", 0.0, 0.6667, 0.068], ["C", 0.0, 0.1667, 0.068], ["Si", 0.1667, 0.5, 0.109], ["Si", 0.3333, 0.8333, 0.109], ["Si", 0.1667, 1.0, 0.109], ["Si", 0.3333, 0.3333, 0.109], ["Si", 0.5, 0.6667, 0.109], ["Si", 0.5, 0.1667, 0.109], ["Si", 0.6667, 0.5, 0.109], ["Si", 0.8333, 0.8333, 0.109], ["Si", 0.6667, 1.0, 0.109], ["Si", 0.8333, 0.3333, 0.109], ["Si", 0.0, 0.6667, 0.109], ["Si", 0.0, 0.1667, 0.109], ["C", 0.1667, 0.6667, 0.1227], ["C", 0.3333, 0.0, 0.1227], ["C", 0.1667, 0.1667, 0.1227], ["C", 0.3333, 0.5, 0.1227], ["C", 0.5, 0.8333, 0.1227], ["C", 0.5, 0.3333, 0.1227], ["C", 0.6667, 0.6667, 0.1227], ["C", 0.8333, 0.0, 0.1227], ["C", 0.6667, 0.1667, 0.1227], ["C", 0.8333, 0.5, 0.1227], ["C", 0.0, 0.8333, 0.1227], ["C", 0.0, 0.3333, 0.1227], ["Si", 0.1667, 0.6667, 0.1635], ["Si", 0.3333, 0.0, 0.1635], ["Si", 0.1667, 0.1667, 0.1635], ["Si", 0.3333, 0.5, 0.1635], ["Si", 0.5, 0.8333, 0.1635], ["Si", 0.5, 0.3333, 0.1635], ["Si", 0.6667, 0.6667, 0.1635], ["Si", 0.8333, 0.0, 0.1635], ["Si", 0.6667, 0.1667, 0.1635], ["Si", 0.8333, 0.5, 0.1635], ["Si", 0.0, 0.8333, 0.1635], ["Si", 0.0, 0.3333, 0.1635], ["C", 1.0, 0.5, 0.177], ["C", 0.1667, 0.8333, 0.177], ["C", 0.0, 0.0, 0.177], ["C", 0.1667, 0.3333, 0.177], ["C", 0.3333, 0.6667, 0.177], ["C", 0.3333, 0.1667, 0.177], ["C", 0.5, 0.5, 0.177], ["C", 0.6667, 0.8333, 0.177], ["C", 0.5, 1.0, 0.177], ["C", 0.6667, 0.3333, 0.177], ["C", 0.8333, 0.6667, 0.177], ["C", 0.8333, 0.1667, 0.177], ["Si", 1.0, 0.5, 0.218], ["Si", 0.1667, 0.8333, 0.218], ["Si", 0.0, 0.0, 0.218], ["Si", 0.1667, 0.3333, 0.218], ["Si", 0.3333, 0.6667, 0.218], ["Si", 0.3333, 0.1667, 0.218], ["Si", 0.5, 0.5, 0.218], ["Si", 0.6667, 0.8333, 0.218], ["Si", 0.5, 1.0, 0.218], ["Si", 0.6667, 0.3333, 0.218], ["Si", 0.8333, 0.6667, 0.218], ["Si", 0.8333, 0.1667, 0.218], ["C", 0.1667, 0.6667, 0.2317], ["C", 0.3333, 0.0, 0.2317], ["C", 0.1667, 0.1667, 0.2317], ["C", 0.3333, 0.5, 0.2317], ["C", 0.5, 0.8333, 0.2317], ["C", 0.5, 0.3333, 0.2317], ["C", 0.6667, 0.6667, 0.2317], ["C", 0.8333, 0.0, 0.2317], ["C", 0.6667, 0.1667, 0.2317], ["C", 0.8333, 0.5, 0.2317], ["C", 0.0, 0.8333, 0.2317], ["C", 0.0, 0.3333, 0.2317], ["H", 0.1667, 0.6667, 0.2548], ["H", 0.3333, 0.0, 0.2548], ["H", 0.1667, 0.1667, 0.2548], ["H", 0.3333, 0.5, 0.2548], ["H", 0.5, 0.8333, 0.2548], ["H", 0.5, 0.3333, 0.2548], ["H", 0.6667, 0.6667, 0.2548], ["H", 0.8333, 0.0, 0.2548], ["H", 0.6667, 0.1667, 0.2548], ["H", 0.8333, 0.5, 0.2548], ["H", 0.0, 0.8333, 0.2548], ["H", 0.0, 0.3333, 0.2548], ["O", 0.317, 0.2228, 0.7757], ["N", 0.6524, 0.838, 0.9623], ["O", 0.5941, 0.7205, 0.6733], ["O", 0.851, 0.3149, 0.6766], ["Si", 0.4159, 0.5144, 0.9002], ["O", 0.392, 0.7718, 0.8396], ["Si", 0.7444, 0.2244, 0.651], ["Si", 0.8257, 0.6253, 0.6646], ["O", 0.2907, 0.7195, 0.7593], ["O", 0.5911, 0.7084, 0.8295], ["O", 0.3489, 0.8589, 0.8932], ["O", 0.709, 0.8529, 0.6282], ["O", 0.9626, 0.7331, 0.9147], ["O", 0.3092, 0.5461, 0.7169], ["Si", 0.7332, 0.1808, 0.8561], ["O", 0.0008, 0.2143, 0.918], ["Si", 0.1576, 0.0173, 0.6441], ["Si", 0.8793, 0.9483, 0.7543], ["O", 0.3754, 0.4374, 0.6737], ["O", 0.1573, 0.8699, 0.6308], ["O", 0.3496, 0.1724, 0.8674], ["O", 0.6144, 0.0913, 0.669], ["O", 0.825, 0.1176, 0.868], ["Si", 0.3808, 0.2274, 0.9009], ["Si", 0.9802, 0.7475, 0.8786], ["O", 0.0632, 0.1254, 0.8636], ["O", 0.3101, 0.9438, 0.8385], ["Si", 0.7676, 0.754, 0.8305], ["Al", 0.9859, 0.6444, 0.7268], ["Si", 0.1464, 0.4014, 0.7981], ["O", 0.7798, 0.0114, 0.7705], ["O", 0.0626, 0.5218, 0.7277], ["O", 0.8596, 0.7884, 0.6714], ["Si", 0.4498, 0.9745, 0.6614], ["O", 0.1123, 0.0425, 0.6767], ["O", 0.6385, 0.3068, 0.9645], ["Si", 0.697, 0.0908, 0.7845], ["O", 0.2602, 0.4442, 0.9151], ["O", 0.3143, 0.6445, 0.6275], ["Al", 0.9966, 0.4637, 0.6895], ["Si", 0.222, 0.5551, 0.7445], ["O", 0.623, 0.0003, 0.9161], ["N", 0.1568, 0.0574, 0.82], ["O", 0.7638, 0.2554, 0.7731], ["O", 0.1512, 0.8186, 0.9644], ["O", 0.7815, 0.7722, 0.7491], ["O", 0.35, 0.3314, 0.7248], ["O", 0.9923, 0.5182, 0.9626], ["Al", 0.9325, 0.0826, 0.8917], ["N", 0.2421, 0.4304, 0.7662], ["O", 0.5186, 0.6634, 0.9174], ["O", 0.77, 0.6813, 0.7997], ["O", 0.4551, 0.9612, 0.6271], ["Si", 0.4209, 0.6325, 0.8377], ["O", 0.3592, 0.6671, 0.9647], ["Al", 0.0035, 0.6729, 0.9477], ["O", 0.7748, 0.3425, 0.8603], ["Si", 0.1927, 0.0563, 0.7846], ["Si", 0.2764, 0.3923, 0.702], ["N", 0.0504, 0.6438, 0.8643], ["O", 0.516, 0.5304, 0.628], ["O", 0.4796, 0.4039, 0.9], ["Si", 0.226, 0.0323, 0.8507], ["O", 0.3565, 0.1602, 0.9663], ["O", 0.3767, 0.8292, 0.6824], ["O", 0.2352, 0.1906, 0.9185], ["Si", 0.0014, 0.0875, 0.6918], ["O", 0.8226, 0.4662, 0.8114], ["O", 0.8221, 0.1691, 0.6279], ["O", 0.8461, 0.0168, 0.6741], ["O", 0.5104, 0.9712, 0.7836], ["N", 0.8298, 0.6828, 0.8561], ["N", 0.472, 0.1457, 0.9155], ["O", 0.9875, 0.9834, 0.9641], ["O", 0.1054, 0.2648, 0.6966], ["O", 0.1162, 0.9139, 0.8738], ["O", 0.3373, 0.0235, 0.677], ["O", 0.018, 0.0096, 0.6268], ["O", 0.6811, 0.3087, 0.6305], ["Si", 0.8686, 0.4355, 0.7811], ["O", 0.8492, 0.6893, 0.9633], ["Si", 0.299, 0.8998, 0.7029], ["O", 0.8627, 0.9349, 0.8265], ["O", 0.6765, 0.0961, 0.8209], ["Si", 0.731, 0.6184, 0.7675], ["Al", 0.4824, 0.9627, 0.8313], ["O", 0.1661, 0.357, 0.6272], ["Si", 0.4958, 0.1586, 0.9524], ["N", 0.85, 0.555, 0.7564], ["Al", 0.241, 0.775, 0.8627], ["Si", 0.5333, 0.5526, 0.6624], ["Si", 0.5046, 0.672, 0.9519], ["Si", 0.1692, 0.5026, 0.6395], ["O", 0.845, 0.6326, 0.6296], ["O", 0.0353, 0.4583, 0.7864], ["O", 0.8598, 0.9133, 0.9071], ["Si", 0.1602, 0.2856, 0.9298], ["O", 0.0237, 0.5013, 0.6269], ["O", 0.5598, 0.0648, 0.8656], ["O", 0.9382, 0.0251, 0.7236], ["O", 0.2526, 0.9442, 0.7772], ["O", 0.3042, 0.1519, 0.6292], ["O", 0.7986, 0.1302, 0.9644], ["Si", 0.6515, 0.996, 0.9508], ["Al", 0.8879, 0.849, 0.9387], ["Si", 0.4915, 0.0097, 0.8998], ["O", 0.0317, 0.9951, 0.7707], ["O", 0.0449, 0.2359, 0.8111], ["Si", 0.36, 0.8966, 0.7623], ["O", 0.5101, 0.533, 0.9656], ["N", 0.509, 0.0119, 0.9646], ["Si", 0.3744, 0.3777, 0.7587], ["O", 0.6575, 0.5142, 0.6728], ["O", 0.1743, 0.3182, 0.9642], ["O", 0.2797, 0.5122, 0.8194], ["O", 0.4077, 0.971, 0.7309], ["O", 0.1569, 0.512, 0.6732], ["Al", 0.8698, 0.525, 0.8469], ["O", 0.3984, 0.5563, 0.868], ["Si", 0.7529, 0.8516, 0.6617], ["O", 0.5506, 0.4978, 0.7644], ["O", 0.1394, 0.8081, 0.7166], ["O", 0.925, 0.5902, 0.6881], ["Si", 0.0197, 0.0896, 0.8305]]}, "definitions": "The barrier for holes is the channel's valence edge less the insulator's, and that for electrons is the insulator's conduction edge less the channel's. By our own rule, the glass's valence edge passes over one filled level for every 20 anions, which in oxides usually puts it 0.2 to 0.7 eV under the highest, and with nitrogen can put it further. Its conduction edge passes over up to as many empty levels that are spread over fewer than ten atoms.", "run_times": ["r²SCAN and HSE06 on the channel's crystal (8 atoms): 8 s on 16 vCPUs (Intel Xeon).", "melt, quench and vibrations of the glass with PET-MAD, 6 runs (118 atoms): 1,769 to 3,896 s each on 4 vCPUs (AMD EPYC).", "r²SCAN relaxation of the glass in the DFT code, 6 runs (118 atoms): 90 to 330 s each on 16 vCPUs (AMD EPYC, Intel Xeon).", "levels of the glass in the DFT code, once with HSE06 and twice with dielectric-dependent PBE0, 6 runs (118 atoms): 316 to 517 s each on 16 vCPUs (AMD EPYC, Intel Xeon).", "melt and quench of the insulator on the channel with PET-MAD, 10 runs (292 atoms): 755 to 5,074 s each on 16 vCPUs (AMD EPYC, Intel Xeon).", "r²SCAN relaxation of the stack in the DFT code, 10 runs (388 atoms): 154 to 394 s each on 16 vCPUs (AMD EPYC, Intel Xeon)."]}